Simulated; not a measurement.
{"property": "XPS core-level shifts at a defect", "host": "β-Si₃N₄", "formula": "Si3N4", "space_group": "P6_3/m", "defect": "O on a site of N next to an interstitial O", "symbol": "O_N–O_i(-3)", "charge": -3, "series": ["Core-level shifts of O in β-Si₃N₄", "Core-level shifts of the host's atoms around a guest on a site of N next to an interstitial O in β-Si₃N₄"], "method": "Every value is calculated by DFT, and not measured, in the plane-wave PAW program VASP 6.6.1. The cell has 168 sites, on a lattice from r²SCAN in our DFT code, with one mean-value k-point, a cutoff of 410 eV and the PAW files N, O and Si_GW. The start is the lowest state of this charge in an earlier search of many sites, shapes and spins, in r²SCAN and HSE06. Its relaxation is in the meta-GGA r²SCAN, as a closed shell. That state's bonds, charges and core levels are used to choose at most three atoms, within 5.5 Å of the defect. On that structure, r²SCAN, the screened hybrid HSE06 and the GGA PBEsol give each one's binding energy as the difference of two total energies (ΔSCF), without and with a whole core hole. Its electron leaves the cell, the valence electrons relax, and the atoms and the other core electrons are held. The hole has no spin, and there is no spin–orbit coupling. Such an energy holds a constant of the PAW file, so only its shift is given, from a reference in the same supercell. Our own code aligns each cell with the perfect one by its far atoms' core levels, and takes out the potential of a charged defect's images, as Kumagai and Oba's point charges (Phys. Rev. B 89, 195205) in the crystal's calculated static permittivity. Bader charges are from critic2, with the smooth valence density summed in the whole density's basins, so they can differ from all-electron ones. The warm-ups start from neutral atoms' density, which in a charged cell draws a harmless warning from VASP's mixer (BRMIX).", "definitions": "A positive shift is to a higher binding energy. It's that between two peaks of one sample, with one Fermi level, in the limit of few defects. A defect that moves the Fermi level also moves all the peaks together, which isn't counted. A charged defect's own potential is counted, with no screening by free carriers or by a nearby defect of the other sign. The initial-state part is from the Kohn–Sham core level in the ground state, and the screening part is the rest, which is negative where the electrons screen the hole better than at the reference. The final state is the one that an SCF with a closed shell reached, and there are no satellites, widths or intensities. Few atoms lie beside a dilute defect, so a shift doesn't show that its peak could be seen. A small v is a vacancy.", "lab_check": "This method missed its lab check, whose mark was a mean miss of 25%. On 36 shifts of a host's atom with one or two known bonds changed, r²SCAN's mean miss was 0.63 eV, or 56% of the measured shifts' mean size (59% in HSE06 and 52% in PBEsol). Of the 34 that were measured at 0.3 eV or more, it gave 33 the right sign and 1 almost no shift, but it gave the smaller shift of Si–H in silicon the wrong sign. All are lines of O, C, Si, Ge or As, so no metal's line was checked, and none was measured at a lone defect in a bulk crystal. They are of the same bond at a surface, at an interface or in a film, where its strain, screening and charge differ. Our shift was too large in 13 of the 14 where our defect was charged (mostly O–H), and too small in 15 of the 22 where it was neutral. On 6 shifts between two forms of a guest, mostly in heavily doped or implanted samples, r²SCAN's mean miss was 2.55 eV (89%), with every sign right. Most of that miss is from two shifts in SiO₂ between forms of opposite charge, which it made about 2.5 times too large.", "known_error": "In our tests in r²SCAN, a cell about twice as large moved 35 shifts at 16 charged defects by a mean 0.02 eV (1.5% of their mean size) and at most 0.08, and 12 shifts at 6 neutral ones by a mean 0.04 eV (6%) and at most 0.15, at a deep defect in silicon. A cutoff of 600 eV with harder PAW files for the light elements moved 20 shifts by a mean 0.01 eV (0.7%). Like atoms' core levels in the perfect cells differ by up to 0.04 eV, and mostly by under 0.01, so a shift of under 0.1 eV means little. Searching 61 defects again, with three times the random moves, found a lower state at 7 of their 183 stable charges (4%).", "notes": ["In our tests on a few gas molecules, the frozen core of this PAW file for Si made Si 2p shifts about 10% larger than all-electron ΔSCF's in PySCF with bonds to F or Cl, and about 20% with bonds to O."], "lines": [{"line": "O 1s", "atom": "O1", "which": "the defect's own O", "neighbours_in_r²SCAN": "2 Si at 1.73 to 1.76 Å", "Bader_charge_in_r²SCAN_e": -1.61, "against": "the line of O_N(+1) in the same crystal", "shift_eV": {"r²SCAN": -6.53, "HSE06": -6.57, "PBEsol": -6.23}, "agreement_between_methods": "The three methods agree on the sign. They span 0.34 eV, or 5% of their mean size.", "parts_in_r²SCAN_eV": {"initial_state": -6.37, "screening": -0.16}, "alignment_and_images_included_in_r²SCAN_eV": -1.64, "reference_sites_in_r²SCAN": [{"neighbours": "3 Si at 1.80 Å", "Bader_charge_e": -1.69}]}, {"line": "O 1s", "atom": "O2", "which": "the defect's own O", "neighbours_in_r²SCAN": "3 Si at 1.72 to 1.82 Å and 1 N at 2.18 Å", "Bader_charge_in_r²SCAN_e": -1.67, "against": "the line of O_N(+1) in the same crystal", "shift_eV": {"r²SCAN": -4.81, "HSE06": -4.85, "PBEsol": -4.56}, "agreement_between_methods": "The three methods agree on the sign. They span 0.29 eV, or 6% of their mean size.", "parts_in_r²SCAN_eV": {"initial_state": -4.76, "screening": -0.05}, "alignment_and_images_included_in_r²SCAN_eV": -1.64, "reference_sites_in_r²SCAN": [{"neighbours": "3 Si at 1.80 Å", "Bader_charge_e": -1.69}]}, {"line": "Si 2p", "atom": "Si3", "which": "the Si whose bonds the defect changes most, or one of several such, which is on or near a site of its own, 1.3 Å from the nearest part of the defect", "neighbours_in_r²SCAN": "2 O at 1.76 to 1.78 Å, 3 N at 1.84 to 2.02 Å and 1 Si at 2.34 Å", "Bader_charge_in_r²SCAN_e": 2.96, "against": "the line of Si in the perfect crystal", "shift_eV": {"r²SCAN": -2.53, "HSE06": -2.5, "PBEsol": -2.44}, "agreement_between_methods": "The three methods agree on the sign. They span 0.09 eV, or 4% of their mean size.", "parts_in_r²SCAN_eV": {"initial_state": -2.14, "screening": -0.39}, "alignment_and_images_included_in_r²SCAN_eV": -1.2, "reference_sites_in_r²SCAN": [{"neighbours": "4 N at 1.73 to 1.74 Å", "Bader_charge_e": 3.08}]}], "structure_in_r²SCAN": {"shape": "One O lies between the sites, with 2 Si at 1.73 to 1.76 Å. One O lies between the sites, with 3 Si at 1.72 to 1.82 Å and 1 N at 2.18 Å. A 3-fold site of N is empty, 1.43 Å from the O and 1.16 Å from the O. Those two atoms are 2.27 Å apart. Of the host's other atoms, these have drawn together: Si–Si from 2.91 to 2.34 Å. The empty site of N is of kind 1 of 2, which has 3 Si at 1.73 to 1.74 Å in the perfect crystal.", "largest_force_eV_per_Å": 0.02, "triplet_above_the_closed_shell_at_this_structure_and_k_point_eV": 2.85, "nearest_and_most_shifted_atoms": {"columns": "atom, x, y and z (Å from the defect's middle), Bader charge (e), and initial-state shift (eV; N 1s, O 1s and Si 2p) from its own site in the perfect crystal, or for one of the defect's own atoms from its reference", "rows": ["O1 1.193 -0.077 -0.151 -1.61 -6.37", "O2 -1.074 -0.212 -0.134 -1.67 -4.76", "Si3 -0.003 1.082 -0.717 +2.96 -2.14", "Si4 0.130 -1.401 0.159 +3.12 -1.80", "Si5 -0.112 1.462 1.590 +1.79 -2.72", "Si6 -2.664 -1.030 0.216 +3.10 -1.38", "N7 -1.487 -2.298 0.353 -2.26 -2.48", "N8 -3.194 -0.135 -1.243 -2.29 -1.90", "N9 0.788 -2.220 -1.277 -2.30 -2.02", "N10 1.251 2.357 -1.128 -2.29 -2.04", "N11 0.869 -1.927 1.714 -2.30 -1.66", "N12 -2.945 -0.109 1.734 -2.31 -1.52", "N13 -1.510 2.217 -1.120 -2.27 -1.88", "N14 -0.059 0.264 -2.558 -2.26 -2.15", "N15 -0.093 0.355 3.094 -2.30 -1.26", "Si16 -3.098 1.586 -1.175 +3.07 -1.54"]}, "references": {"O_N(+1)": "One O lies on a 3-fold site of N, with 3 Si at 1.80 Å. The site of N that holds O is of kind 2 of 2, which has 3 Si at 1.73 Å in the perfect crystal."}, "primitive_cell_Å": ["0.0000 0.0000 -2.9061", "3.8027 -6.5865 0.0000", "-7.6055 0.0000 0.0000"], "supercell_matrix": [[0, 2, 1], [0, 1, -1], [-4, -1, 0]], "nearest_image_Å": 13.2}, "run_times": ["r²SCAN relaxation in VASP, with core levels and a triplet's single point, 2 runs (168 to 169 atoms): 621 to 765 s each on 16 vCPUs (AMD EPYC).", "r²SCAN relaxation of the perfect cell in VASP, with core levels and Bader charges (168 atoms): 447 s on 16 vCPUs (AMD EPYC).", "r²SCAN single point in VASP, and its Bader charges in critic2, 3 runs (168 to 169 atoms): 255 to 279 s each on 16 vCPUs (AMD EPYC).", "r²SCAN single points without a core hole and with each, in VASP, from a semilocal warm-up, 4 runs (168 to 169 atoms): 317 to 785 s each on 16 vCPUs (AMD EPYC, Intel Xeon).", "HSE06 single point without a core hole, in VASP, from a semilocal warm-up, 3 runs (168 to 169 atoms): 684 to 943 s each on 16 vCPUs (AMD EPYC, Intel Xeon).", "HSE06 single point with a core hole, in VASP, from a semilocal warm-up, 7 runs (168 to 169 atoms): 758 to 1,212 s each on 16 vCPUs (AMD EPYC, Intel Xeon).", "PBEsol single points without a core hole and with each, in VASP, from a semilocal warm-up, 4 runs (168 to 169 atoms): 148 to 665 s each on 16 vCPUs (AMD EPYC, Intel Xeon).", "PBEsol single point without a core hole, in VASP, from a semilocal warm-up (168 atoms): 168 s on 16 vCPUs (AMD EPYC)."]}